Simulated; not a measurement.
{"formula": "MgGaAl2", "space_group": "P4/mmm", "property": "electric field gradients and quadrupole couplings", "method": {"name": "r²SCAN", "program": "dft", "known_error": "In our tests on 74 crystals, 83 quadrupole couplings of various elements lay typically 10% from the measured ones, and within 25% four times in five, though small ones can be far off."}, "notes": ["The gradients are for atoms at rest. Vzz is the tensor's principal value of largest size. A coupling is the size of eQVzz/h, for the isotope's tabulated quadrupole moment Q (Stone, IAEA, INDC(NDS)-0833, 2021)."], "caution": "Some of these results are doubtful; see the notes after them.", "values": {"sites": {"Mg": {"Vzz_1e21_V_per_m2": -0.16, "asymmetry": 0.0, "isotope": "25Mg", "quadrupole_coupling_size_MHz": 0.763, "highest_NQR_line_MHz": 0.229}, "Ga": {"Vzz_1e21_V_per_m2": 1.62, "asymmetry": 0.0, "isotope": "69Ga", "quadrupole_coupling_size_MHz": 6.69, "highest_NQR_line_MHz": 3.34}, "Al": {"Vzz_1e21_V_per_m2": -0.79, "asymmetry": 0.1, "Vzz_axis": "at right angles to c", "isotope": "27Al", "quadrupole_coupling_size_MHz": 2.8, "highest_NQR_line_MHz": 0.839}}}, "structure": {"cell": {"a": 4.068, "c": 4.163}, "sites": [["Mg", "1a", 0, 0, 0], ["Ga", "1c", 0.5, 0.5, 0], ["Al", "2e", 0, 0.5, 0.5]], "relaxed_in": "r²SCAN", "starting_structure": "a calculated one from the Alexandria database"}, "ground_state": {"method": "r²SCAN", "program": "dft", "energy_above_hull_meV_per_atom": 86, "magnetic_order": "none"}, "notes_on_the_results": {"notes": ["Among the atoms of Al, Vzz lies along 2 different directions.", "By Löwdin's projections, Al's p orbital along the axis of Vzz holds 0.84 electrons, and the two across it 0.72 each on average. These counts move charge from anions to cations, so they compare only between sites with like neighbours, and to about 0.03 electron. In our tests an imbalance of under 0.2 electron followed the gradient poorly.", "At Mg and Ga, a coarser mesh of k-points may change the gradient by up to a quarter, or by 0.04 × 10²¹ V/m² where it is small."]}, "run_times": {"this_property": ["r²SCAN single point with electric field gradients (4 atoms, 14,112 k-points): 9 s on 16 vCPUs (AMD EPYC).", "r²SCAN single point with electric field gradients (4 atoms, 5,488 k-points): 12 s on 4 vCPUs (AMD EPYC).", "r²SCAN single point (4 atoms, 3,042 k-points): 10 s on 4 vCPUs (AMD EPYC).", "Together these used 3.9 vCPU-minutes."]}}